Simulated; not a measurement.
{"fragment": "CH2CCH", "formula": "C3H3", "face": "NiSi₂(111)", "about": "Part of a network of reactions for the thermal atomic layer deposition of NiSi2 on itself. The slab was cut from the crystal at rev-vdW-DF2's lattice (a = 5.437 Å), and is 10.9 Å thick, with its lowest 50% of atoms held and Si outermost. In rev-vdW-DF2 it had the lowest surface energy of 18 endings of 9 low-index faces that aren't polar, each in its smallest cell, at chemical potentials midway between those of the film's equilibria with its two neighbouring solids. In rev-vdW-DF2's tests of this slab with Cl, CO and an adatom, a finer k-mesh than the energies' moved an energy of adsorption by up to 0.02 eV (2.5%), a wider cell (where the site was the same) by 0.009 eV (1.1%), and more held layers by 0.01 eV (1.2%), where the percentages are of those energies' mean size.", "method": "Plane-wave PAW DFT. rev-vdW-DF2 made the structures and vibrations, from starts that learned potentials proposed, and r²SCAN+rVV10, optB88-vdW and RPBE are single points on those structures. optB88-vdW is close kin to rev-vdW-DF2, so their agreement shows little, and RPBE has no dispersion, so it binds large fragments too weakly. A star marks what is adsorbed. Each fragment is alone in its cell on a clean face, where a film that grows is crowded and rough. Energies are electronic, with no zero-point energy unless they say so. The slab is Ni36Si72, with its lowest 54 atoms held, in a cell of 1.15 nm² by 27.5 Å, with a dipole correction. Its k-mesh is 2×2 shifted for structures and 3×3 shifted for energies, which are extrapolated from a Gaussian smearing of 0.2 eV. Each energy had a search for lower electronic states. rev-vdW-DF2's also tested for a magnet, and the other methods have spin only where it found one. Free molecules and solids were relaxed in rev-vdW-DF2 too, in cells and meshes of their own, and each method has one cutoff for them and the slab. Atoms count as bonded within 1.22 times the sum of their covalent radii plus 0.1 Å, and hollows of different stacking aren't told apart. Wavenumbers are with the slab held still, so by the reduced mass the stretch of a bond to one of its atoms is too low, by up to about half where that atom is much the lighter.", "search": "The learned potential PET-MAD relaxed 112 starts, which were made by docking it at random sites. It then tried 64 changes to the lowest. Another learned potential relaxed 144 more starts. DFT relaxed 3 of the proposed structures.", "known_errors": ["Against 9 binding energies of H, O and small molecules on Ru, Rh and Ir, derived from measurements, the mean absolute error was 0.33 eV (29% of the mean size) in rev-vdW-DF2, 0.49 (43%) in r²SCAN+rVV10, 0.33 (29%) in optB88-vdW and 0.29 (25%) in RPBE. In rev-vdW-DF2, all of them were too strong. RPBE's error is mostly that of NH₃ and two alkanes, which it binds too weakly or not at all. In rev-vdW-DF2, 7 differences between them of over 0.2 eV (0.61 on average) were 25% off, and 100% had the right sign. So rev-vdW-DF2 missed our pass mark (0.2 eV and 25%, with differences under 50% off and 85% right in sign). Trends between faces are barely tested. No measured case had a halogen, a precursor or a large ligand, or was on Mo or a compound.", "A random 75 early fragments were searched again, about three times as hard and from another seed. In rev-vdW-DF2 that found a state over 0.1 eV lower (3% of a mean formation energy) in 6 of them, by at most 0.8 eV. The larger ones among them had had about 50 to 65 starts on PET-MAD, where later ones have 112."], "first_starts_that_became_something_else_on_PET-MAD": {"cyclo[CCH2CH]*": 1}, "formation_energy_eV": {"reaction": "3 CH4(g) → CH2CCH* + 4.5 H2(g)", "rev-vdW-DF2": 3.66, "r²SCAN+rVV10": 3.96, "optB88-vdW": 3.66, "RPBE": 4.66, "range": "1.00 eV, 25% of their mean size (0.30 eV without RPBE)", "signs": "agree"}, "in_rev-vdW-DF2": {"bonded": "C to 1 Ni and 1 Si (×2); C to 1 Si", "bonds_to_the_slab_Å": {"C1–Si(s)": [1.85], "C1–Ni(s)": [2.16], "C3–Si(s)": [1.94], "C3–Ni(s)": [2.1], "C4–Si(s)": [1.98]}, "own_bonds_Å": {"C1–H2": 1.11, "C1–C3": 1.42, "C3–C4": 1.52, "C4–H5": 1.1, "C4–H6": 1.1}, "bader_charge_e": -1.95, "bader_charges_e": {"C1": -0.81, "H2": 0.03, "C3": -0.69, "C4": -0.55, "H5": 0.03, "H6": 0.04}, "work_function_eV": {"clean": 4.74, "with_it": 4.44}, "d_band_centre_of_the_bonded_atoms_when_clean_eV": -2.67, "largest_move_of_a_slab_atom_Å": 0.19, "poses_and_their_eV_above_it_on_the_structures_mesh": [["C to 1 Ni and 1 Si (×2); C to 1 Si", 0.0], ["C to 1 Ni and 1 Si; C to 1 Si", 0.24], ["C to 1 Si (×2); C to 1 Ni and 2 Si", 0.25]], "structure_Å": "C1 0.00 0.00 1.17; H2 0.39 -0.91 1.67; C3 0.92 1.08 1.20; C4 2.28 0.64 1.70; H5 3.02 1.44 1.81; H6 2.22 0.07 2.64; Ni(s) 0.74 0.47 -0.80; Si(s) -1.32 -0.49 -0.02; Si(s) 0.73 2.70 0.14; Si(s) 2.78 -0.42 0.09"}, "run_times": ["a search for a fragment's poses with the learned potential PET-MAD (114 atoms): 1,044 s on 16 vCPUs (AMD EPYC).", "relaxations with a learned potential, and not DFT (114 atoms): 19 s on one shared H100.", "rev-vdW-DF2 relaxation of a slab, 4 runs (108 to 114 atoms): 33 to 253 s each on 16 vCPUs (AMD EPYC).", "rev-vdW-DF2 single point on a slab, with a search for lower electronic states, 3 runs (108 to 114 atoms): 26 to 496 s each on 16 vCPUs (AMD EPYC).", "r²SCAN+rVV10 single point on a slab, with a search for lower electronic states, 2 runs (108 to 114 atoms): 128 to 216 s each on 16 vCPUs (AMD EPYC).", "optB88-vdW single point on a slab, with a search for lower electronic states, 2 runs (108 to 114 atoms): 47 to 102 s each on 16 vCPUs (AMD EPYC).", "RPBE single point on a slab, with a search for lower electronic states, 2 runs (108 to 114 atoms): 45 to 65 s each on 16 vCPUs (AMD EPYC).", "rev-vdW-DF2 force constants of an adsorbate by finite differences in the DFT code (114 atoms): 1,018 s on 16 vCPUs (AMD EPYC)."]}